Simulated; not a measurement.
{"formula": "Zr4AlSnC2", "space_group": "P-6m2", "property": "Bader charges", "method": {"name": "r²SCAN, with Bader's analysis of the density", "program": "our DFT code", "known_error": "In our tests on over 100 crystals, our DFT code's and VASP's mean charges of an element differed by 0.01 e in the median, and by about 0.3 e at most, in perchlorates, where our DFT code's match a calculation with all the electrons."}, "notes": ["A Bader charge is not an oxidation state: in a salt it's usually smaller, and in an alloy it also counts how the atoms share the space.", "Our own script averages the atoms' charges, and gives any maximum of the density on a bond between two like atoms of a non-metal or metalloid to those atoms.", "Electrons between the atoms, as in an electride, count as an atom's unless the density has a maximum there.", "The values leave out spin–orbit coupling."], "values": {"mean_charges_e": {"Zr": 1.59, "Al": -0.97, "Sn": -0.98, "C": -2.2}, "mean_basin_volumes_Å3": {"Zr": 14.3, "Al": 26.3, "Sn": 28.6, "C": 14.8}}, "structure": {"cell": {"a": 3.35, "c": 14.589}, "sites": [["Zr", "2g", 0, 0, 0.3332], ["Zr", "2h", "1/3", "2/3", 0.1614], ["Al", "1a", 0, 0, 0], ["Sn", "1d", "1/3", "2/3", 0.5], ["C", "2i", "2/3", "1/3", 0.2477]], "relaxed_in": "r²SCAN", "starting_structure": "a calculated one, made by putting other elements into a structure from the Materials Project or the Crystallography Open Database and relaxing it with the learned potential PET-OMat"}, "ground_state": {"method": "r²SCAN", "program": "our DFT code", "energy_above_hull_meV_per_atom": 33, "magnetic_order": "none"}, "run_times": {"this_property": ["Our DFT code, r²SCAN single point with Bader charges (8 atoms, 900 k-points): 31 s on 4 vCPUs (AMD EPYC)."]}}